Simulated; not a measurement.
{"formula": "CaGe3", "space_group": "I4/mmm", "property": "orbital make-up of the electronic states", "method": {"name": "r²SCAN, with Löwdin's projections of the states", "program": "our DFT code", "known_error": "In our tests on 61 crystals, our DFT code and VASP agreed within 0.05 eV on a centre and 1 point on a share nine times in ten, but another choice of orbitals often changes a share by 10 to 60% of itself, and typically moves a centre by 0.1 eV, or by 0.3 for an early metal's d and 0.7 for a metal's p."}, "notes": ["Our DFT code projects the states on free atoms' orbitals, made orthogonal by Löwdin's method, and our own script averages over energy, so counts and shares are approximate.", "A shell's centre is the mean energy of the middle 80% of its filled states, over all its element's atoms, and its marks are the means around their 10% and 90% points. Its count includes its share of the bonds, so a formally empty shell has one too.", "Energies are from the Fermi level, and states are counted down to −17 eV. A shell may have gaps between its marks, so its centre is a mean and needn't be a level. Weight in a distant band can pull a mark far out, and the centre too.", "Densities of states are of both spins, and are converged to about 5%, except beside narrow peaks and in dips. Those at the Fermi level are averaged over about 0.1 eV, so beside a steep edge they take in its tail.", "The rest of the states lies in shells that aren't named, such as most elements' outer s, or in no orbital, as between the atoms. Most metals' empty p shells aren't projected on, so their neighbours' counts and shares take in part of that weight.", "The empty d shell of Ca is projected on for the shares, and not for the counts.", "The d shell of Ca is wide enough to take in part of the neighbours' states, so its weight at the Fermi level can be too high."], "caution": "The crystal's structure or ground state is in some doubt; see the notes after the results.", "values": {"filled_shells": {"Ge 4s": {"electrons_per_atom": 1.6, "centre_eV": -8.09, "lower_mark_eV": -11.7, "upper_mark_eV": -2.9}, "Ge 4p": {"electrons_per_atom": 2.8, "centre_eV": -3.26, "lower_mark_eV": -8.8, "upper_mark_eV": -0.7}}, "states_at_the_fermi_level_per_eV_per_atom": 0.37, "mean_states_per_eV_per_atom_in_ranges_from_the_fermi_level": {"−1.5 to 0 eV": 0.41, "−0.3 to 0 eV": 0.37, "0 to 0.3 eV": 0.32, "0 to 1.5 eV": 0.33}, "shares_at_the_fermi_level_percent": {"Ge 4p": 69, "Ca 3d": 14, "Ge 4s": 12, "the rest": 4}, "states_at_the_fermi_level_per_eV_per_atom_of_its_element": {"Ca 3d": 0.22, "Ge 4s": 0.062, "Ge 4p": 0.34}}, "structure": {"cell": {"a": 7.673, "c": 11.296}, "sites": [["Ca", "4d", 0, 0.5, 0.25], ["Ca", "4e", 0, 0, 0.1671], ["Ge", "8i", 0.3337, 0, 0], ["Ge", "16m", 0.1822, 0.1822, 0.3862]], "relaxed_in": "r²SCAN", "starting_structure": "a calculated one from the Materials Project"}, "ground_state": {"method": "r²SCAN", "program": "our DFT code", "energy_above_hull_meV_per_atom": 164, "magnetic_order": "none"}, "notes_on_the_results": {"notes": ["Within 1.5 eV of the Fermi level the density of states, per eV and atom and averaged over about 0.1 eV, is highest (0.52) at the lower end of that range. Within 1.5 eV of the Fermi level it is lowest (0.28) at +0.80 eV.", "The remaining notes are on the crystal's structure and ground state.", "Learned potentials relaxed some other structures of this formula and put them higher, and DFT didn't calculate them, so one may still be lower."]}, "run_times": {"this_property": ["Our DFT code, r²SCAN single point with density of states, 2 runs (16 atoms, 7×7×7 k-mesh, 12×12×12 k-mesh for the density of states): 32 to 45 s each on 16 vCPUs (AMD EPYC).", "Of these, the runs added for the analysis of the shells (methods run: r²SCAN) used 12 vCPU-minutes.", "Of these, the runs added for the analysis of the Fermi level (methods run: r²SCAN) used 8.5 vCPU-minutes.", "A calculation may also rest on runs that weren't added for it."]}}